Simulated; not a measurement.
{"formula": "Ba4As2BrCl", "space_group": "P2/m", "property": "spin–orbit splittings at the band edges", "method": {"name": "r²SCAN with spin–orbit coupling", "program": "dft", "known_error": "In our tests on 11 semiconductors with no atom heavier than tellurium, r²SCAN's split-off energies were typically 5% under the measured ones (in Carrier and Wei, arXiv:cond-mat/0403409), while its gaps are usually too narrow, and its spin splittings have had only one test against measurement (Sakano et al., arXiv:1205.3005)."}, "notes": ["The bands, and so the gap, were made self-consistent with spin–orbit coupling, with no atom moved.", "The crystal has an inversion, which with time reversal keeps every level twofold, so no band's spins are split.", "Coordinates of k are in the reciprocal axes of the conventional cell.", "The remaining notes are on the crystal's structure and ground state.", "The gap in r²SCAN+rVV10 is typically 20 to 30% too narrow, by our tests."], "caution": "Some of these results are doubtful; see the notes after them.", "values": {"r²SCAN_gap_without_the_coupling_eV": 1.33, "r²SCAN_gap_with_the_coupling_eV": 1.3, "valence_top_at": "Γ", "conduction_bottom_at": "zone-boundary point k = (0.5, 0.5, −0.5)", "valence_spin_splitting_meV": 0, "valence_spin_splitting_coefficient_α_eV_Å": 0, "conduction_spin_splitting_meV": 0, "conduction_spin_splitting_coefficient_α_eV_Å": 0}, "structure": {"cell": {"a": 8.218, "b": 4.744, "c": 8.076, "beta": 109.82}, "sites": [["Ba", "2m", 0.2608, 0, 0.7751], ["Ba", "2n", 0.2446, 0.5, 0.2266], ["As", "1a", 0, 0, 0], ["As", "1e", 0.5, 0.5, 0], ["Br", "1f", 0, 0.5, 0.5], ["Cl", "1g", 0.5, 0, 0.5]], "relaxed_in": "r²SCAN+rVV10", "starting_structure": "a calculated one from the Alexandria database"}, "ground_state": {"method": "r²SCAN+rVV10", "program": "dft", "energy_above_hull_meV_per_atom": 3, "magnetic_order": "none"}, "notes_on_the_results": {"notes": ["Without the coupling, the valence edge at Γ has three levels within 103 meV. With it, the second pair of levels there lies 55 meV lower than the first, and the third 171 meV lower. The closest fit to one threefold level has a split-off energy of 126 meV. That doesn't count as a value, since without the coupling another level lies only 53 meV beyond them, and may be among those pairs.", "Without the coupling, the conduction edge isn't a threefold level that lies clear of the other bands, so it gets no split-off energy."]}, "run_times": {"this_property": ["r²SCAN single point, 2 runs (8 atoms): 9 s (32 k-points) and 22 s (140 k-points) on 4 vCPUs (Intel Xeon).", "r²SCAN single point with band energies (8 atoms, 32 k-points, bands at 96 k-points): 12 s on 16 vCPUs (Intel Xeon).", "r²SCAN single point with band energies, 2 runs (8 atoms, 32 k-points): 18 s (bands at 26 k-points) and 18 s (bands at 30 k-points) on 4 vCPUs (Intel Xeon).", "r²SCAN+SOC single point with band energies (8 atoms, 32 k-points, with a search for the band edges over many further k-points): 19 s on 16 vCPUs (Intel Xeon).", "Together these used 13 vCPU-minutes."]}}